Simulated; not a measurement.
{"material": "amorphous Zn₆₅W₂₀Ga₁₅ oxide", "nominal_atomic_percent": {"Ga": 6.06, "O": 59.6, "W": 8.08, "Zn": 26.26}, "how_its_cells_were_made": "The learned potential PET-MAD-S 1.6 cooled 6 melts of about 99 atoms (starting temperature 3200 to 4000 K) at 71 to 89 K/ps, with its pressure corrected to DFT's, to 45% of their starting temperature, and then to 300 K in a few ps. VASP, in r²SCAN+rVV10 without spin, then relaxed each glass's atoms and volume at 0 K. Springs kept the hot anions from pairing. So fast a quench leaves more disorder than a real glass has, and the composition may really crystallise or unmix.", "cell": "Number 2 of 6. One cell's values scatter about the glass's.", "atoms_in_the_cell": {"Ga": 6, "O": 59, "W": 8, "Zn": 26}, "structure": {"method": "A learned potential's quench, last relaxed in r²SCAN+rVV10 by our DFT code.", "cubic_cell_side_angstrom": 10.748, "positions_angstrom": {"Ga": [[6.28, 10.18, 6.11], [0.06, 2.13, 5.04], [6.84, 7.97, 2.4], [2.53, 7.33, 6.68], [10.43, 2.7, 9.46], [0.45, 8.56, 8.74]], "O": [[0.44, 2.28, 3.15], [0.57, 9.86, 9.97], [8.53, 4.33, 0.15], [8.84, 4.09, 2.95], [7.29, 3.44, 7.43], [7.12, 8.49, 6.48], [0.22, 6.79, 9.23], [7.18, 6.74, 1.1], [3.89, 3.08, 3.19], [6.44, 2.46, 4.8], [8.62, 9.26, 0.71], [4.73, 9.49, 6.94], [1.87, 8.23, 5.2], [6.15, 3.82, 2.18], [3.07, 9.16, 1.46], [8.36, 9.71, 8.9], [3.83, 1.72, 5.67], [9.05, 2.7, 5.38], [4.58, 4.5, 5.6], [5.42, 10.34, 4.49], [10.71, 0.3, 4.66], [2.49, 0.06, 3.76], [1.47, 5.93, 6.03], [1.35, 5.02, 3.37], [10.73, 10.14, 2.15], [0.36, 4.17, 0.21], [4.55, 6.9, 0.98], [10.51, 8.83, 7.09], [2.33, 8.11, 8.37], [6.08, 9.39, 1.46], [10.05, 6.49, 4.43], [2.27, 10.71, 6.84], [8.35, 6.41, 9.22], [1.39, 2.1, 9.06], [8.13, 0.15, 5.81], [3.98, 2.81, 8.17], [9.28, 1.67, 8.03], [7.99, 0.81, 2.74], [6.31, 6.93, 3.8], [9.88, 6.61, 0.9], [1.11, 2.95, 6.22], [5.73, 5.86, 8.57], [10.14, 4.33, 8.6], [3.28, 3.72, 0.72], [1.98, 1.09, 1.21], [5.99, 8.43, 9.58], [4.92, 1.18, 1.69], [5.6, 2.91, 10.41], [6.45, 0.96, 7.38], [2.52, 5.01, 8.45], [1.05, 7.72, 2.77], [6.52, 0.43, 10.23], [4.24, 6.79, 6.57], [8.43, 8.55, 3.4], [9.81, 1.77, 0.17], [7.98, 5.75, 5.98], [3.79, 0.2, 9.72], [2.02, 6.39, 0.73], [3.34, 6.78, 3.5]], "W": [[8.0, 1.94, 6.87], [1.19, 0.62, 2.72], [4.7, 2.93, 4.77], [4.89, 2.93, 1.26], [9.65, 5.62, 10.17], [3.09, 7.41, 1.8], [1.05, 6.57, 4.23], [7.24, 9.57, 10.27]], "Zn": [[9.9, 10.66, 0.29], [3.63, 10.35, 5.34], [4.82, 6.44, 4.78], [2.42, 1.88, 7.24], [7.84, 2.52, 3.42], [4.46, 10.25, 0.64], [5.24, 1.51, 8.91], [7.83, 7.39, 5.0], [6.07, 6.52, 10.32], [0.86, 9.82, 5.86], [8.91, 10.41, 3.97], [2.76, 3.42, 9.59], [7.64, 5.08, 1.78], [3.38, 9.84, 8.22], [1.87, 0.5, 10.06], [1.67, 4.52, 1.55], [5.62, 7.75, 7.61], [9.91, 8.18, 2.05], [7.49, 5.4, 7.75], [8.91, 4.75, 4.76], [0.88, 4.57, 7.33], [4.36, 4.77, 7.68], [8.74, 9.34, 7.05], [2.1, 6.44, 9.57], [9.83, 3.18, 1.48], [6.23, 0.09, 2.85]]}}, "density": {"method": "The volume that VASP's r²SCAN+rVV10 gave after the learned potential's quench.", "known_error": "It was 4% from the measured density (root mean square) in 45 oxide glasses and dense films.", "g_per_cm3": 6.06}, "thermal_conductivity": {"method": "Calculated by the harmonic theory of Allen and Feldman, in r²SCAN+rVV10 without spin, by our plane-wave PAW DFT code. That relaxed the cell's atoms again at its volume, to 0.003 eV/Å, and found its force constants by perturbation theory, at 500 eV and Γ. They were interpolated to 4×4×4 wavevectors, with the long-ranged forces of the Born charges. A mode's diffusivity sums its couplings to the others by the heat flux, and we gave that sum's delta function a Gaussian's standard deviation of 0.97 meV, which is four spacings of the lower half of the modes. The modes have Bose–Einstein statistics, and the structure is frozen at every temperature. Anharmonicity, the long free paths of sound waves, any electrons' heat and a film's interfaces are left out.", "known_error": "It usually reads low, and it failed its check on films. For about 55 bulk oxide glasses at room temperature, it gave a median 0.8 of the measured value, and 0.65 to 1.1 for eight in ten. About a quarter of those were measured as diffusivities, which we multiplied by our own heat capacities. For 19 oxide and nitride films the median was 0.8 too, but that range was 0.5 to 1.6, and it predicted the changes between one laboratory's films no better than assuming none. In–Zn and In–Ga–Zn oxides read 0.45 to 0.75, and no oxide of Hf or Zr could be checked. Other temperatures are nearly unchecked, and the cold values can be much lower still, as Si₃N₄'s was at 100 K.", "at_300_k_w_per_m_k": 0.632, "along_x_y_and_z_at_300_k_w_per_m_k": [0.602, 0.606, 0.688], "by_temperature_w_per_m_k": {"100 K": 0.39, "150 K": 0.492, "200 K": 0.558, "250 K": 0.601, "300 K": 0.632, "400 K": 0.67, "500 K": 0.691, "600 K": 0.704}}, "dielectric_response": {"method": "Perturbation theory in r²SCAN+rVV10 by our DFT code, on a shifted 2×2×2 mesh, with the ions' part from the harmonic modes at Γ. One soft mode can dominate that part in a cell.", "known_error": "These weren't themselves checked against measurements. In 356 oxide cells both constants were a median 2% above those of a method in VASP, whose static constant erred by about 25% against measured oxides. That one was 1.6 to 1.8 times too high for five of nine films with much La or Zr, and only 0.4 to 0.6 of the four highest measured constants, those of Nb₂O₅, SrTa₂O₆, LaLuO₃ and a bismuth borate.", "electronic_dielectric_constant": 3.96, "static_dielectric_constant": 12.6, "mean_born_charges_e": {"Ga": 2.9, "O": -1.96, "W": 5.0, "Zn": 2.24}}, "run_times": ["r²SCAN+rVV10 relaxation, perturbation theory with a field and Allen–Feldman sums in our DFT code (99 atoms): 671 s on 16 vCPUs (AMD EPYC)."]}